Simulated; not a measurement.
{"formula": "NaInCr2O8·2H2O", "space_group": "C2/m", "property": "electric field gradients and quadrupole couplings", "method": {"name": "r²SCAN", "program": "dft", "known_error": "In our tests on 74 crystals, 83 quadrupole couplings of various elements lay typically 10% from the measured ones, and within 25% four times in five, though small ones can be far off."}, "notes": ["The gradients are for atoms at rest. Vzz is the tensor's principal value of largest size. A coupling is the size of eQVzz/h, for the isotope's tabulated quadrupole moment Q (Stone, IAEA, INDC(NDS)-0833, 2021). A site's number counts its element's sites in the structure's order.", "Spin–orbit coupling is left out, which can move the gradients at and beside In. In our tests it moved some heavy elements' by next to nothing, and Bi's in Bi₂Se₃ by over half.", "Our tests had no ²H. Where water or a CH₃, NH₃ or NH₄ group turns, a measured coupling is an average, and can be far smaller.", "The remaining notes are on the crystal's structure and ground state.", "In a chromate or an alkali metal's vanadate, the gap in r²SCAN can be too wide, as four were by 15 to 23% in our tests."], "caution": "Some of these results are doubtful; see the notes after them.", "structure": {"cell": {"a": 10.773, "b": 5.608, "c": 7.323, "beta": 112.5}, "sites": [["Na", "2a", 0, 0, 0], ["In", "2c", 0, 0, 0.5], ["Cr", "4i", 0.386, 0, 0.1765], ["O", "4i", 0.2104, 0, 0.5601], ["O", "4i", 0.251, 0, 0.2222], ["O", "4i", 0.3483, 0, 0.943], ["O", "8j", 0.0232, 0.2547, 0.7278], ["H", "4i", 0.2456, 0, 0.4548], ["H", "4i", 0.2796, 0, 0.6944]], "relaxed_in": "r²SCAN", "starting_structure": "a measured one from the Crystallography Open Database"}, "values": {"sites": {"Na": {"Vzz_1e21_V_per_m2": -0.62, "asymmetry": 0.56, "isotope": "23Na", "quadrupole_coupling_size_MHz": 1.57, "highest_NQR_line_MHz": 0.825}, "In": {"Vzz_1e21_V_per_m2": -1.11, "asymmetry": 0.34, "Vzz_axis": "at 43° to its shortest bond (to O)", "isotope": "115In", "quadrupole_coupling_size_MHz": 20.7, "highest_NQR_line_MHz": 3.41}, "Cr": {"Vzz_1e21_V_per_m2": 0.49, "asymmetry": 0.72, "isotope": "53Cr", "quadrupole_coupling_size_MHz": 1.76, "highest_NQR_line_MHz": 0.953}, "O1": {"Vzz_1e21_V_per_m2": -15.6, "asymmetry": 0.5, "isotope": "17O", "quadrupole_coupling_size_MHz": 9.67, "highest_NQR_line_MHz": 2.78}, "O2": {"Vzz_1e21_V_per_m2": -2.69, "asymmetry": 0.85, "isotope": "17O", "quadrupole_coupling_size_MHz": 1.66, "highest_NQR_line_MHz": 0.451}, "O3": {"Vzz_1e21_V_per_m2": 3.39, "asymmetry": 0.7, "isotope": "17O", "quadrupole_coupling_size_MHz": 2.1, "highest_NQR_line_MHz": 0.584}, "O4": {"Vzz_1e21_V_per_m2": 5.7, "asymmetry": 0.06, "isotope": "17O", "quadrupole_coupling_size_MHz": 3.53, "highest_NQR_line_MHz": 1.06}, "H1": {"Vzz_1e21_V_per_m2": 3.4, "asymmetry": 0.15, "isotope": "2H", "quadrupole_coupling_size_MHz": 0.235, "highest_NQR_line_MHz": 0.185}, "H2": {"Vzz_1e21_V_per_m2": 3.41, "asymmetry": 0.15, "isotope": "2H", "quadrupole_coupling_size_MHz": 0.236, "highest_NQR_line_MHz": 0.185}}}, "ground_state": {"method": "r²SCAN", "program": "dft", "energy_above_hull_meV_per_atom": 0, "magnetic_order": "none"}, "notes_on_the_results": {"notes": ["By Löwdin's projections, In's p orbital along the axis of Vzz holds 0.38 electrons, and the two across it 0.37 each on average. These counts move charge from anions to cations, so they compare only between sites with like neighbours, and to about 0.03 electron. In our tests an imbalance of under 0.2 electron followed the gradient poorly.", "Where the asymmetry is near 1, Vzz's sign and axis say little."]}, "run_times": {"this_property": ["r²SCAN single point with electric field gradients (18 atoms, 200 k-points): 7 s on 16 vCPUs (AMD EPYC).", "r²SCAN single point (18 atoms, 200 k-points): 9 s on 16 vCPUs (AMD EPYC).", "Together these used 4.3 vCPU-minutes."]}}